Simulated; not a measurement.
{"formula": "TiCo3Zn2", "space_group": "Cmmm", "property": "plasma frequency and Fermi velocity", "method": {"name": "r²SCAN", "program": "The DFT code and BoltzTraP2 26.3.1", "known_error": "In our tests on 28 metals, its plasma frequencies missed the measured ones by 13% in the median and were mostly too high, most of all in the magnets Fe and FeSn, at 1.7 and 2.6 times the measured."}, "notes": ["BoltzTraP2 interpolated the bands from 589 irreducible k-points. The sums over the Fermi surface are at 300 K, without spin–orbit coupling. The plasma frequency is Drude's, unscreened. All electrons are taken to have one mean free path λ, which isn't calculated. Correlations that make electrons heavier are left out.", "These are the figures of the magnetic order that is given, and can change much with that order.", "The remaining notes are on the crystal's structure and ground state.", "r²SCAN puts the magnetic metals Cr, Fe and Co too low in energy beside many of their compounds, so one that has been made can seem unstable, most of all where that element is among its competing phases.", "r²SCAN can give a metal moments that are too large, or that the real one lacks, and can choose the wrong order."], "caution": "The crystal's structure or ground state is in some doubt; see the notes after the results.", "structure": {"cell": {"a": 4.131, "b": 12.398, "c": 5.697}, "sites": [["Ti", "4i", 0, 0.1617, 0], ["Co", "4k", 0, 0, 0.2582], ["Co", "8n", 0, 0.3324, 0.2487], ["Zn", "2b", 0.5, 0, 0], ["Zn", "2c", 0.5, 0, 0.5], ["Zn", "4j", 0, 0.1693, 0.5]], "relaxed_in": "r²SCAN", "starting_structure": "a calculated one from the Alexandria database"}, "values": {"plasma_frequency_eV": 2.21, "rms_fermi_velocity_1e5_m_per_s": 2.99, "resistivity_times_mean_free_path_1e-16_ohm_m2": 32.8, "lowest_plasma_frequency_eV": 1.31, "highest_plasma_frequency_eV": 2.77, "resistivity_times_mean_free_path_along_best_axis_1e-16_ohm_m2": 22.2, "resistivity_times_mean_free_path_along_worst_axis_1e-16_ohm_m2": 66.2}, "ground_state": {"method": "r²SCAN", "program": "dft", "energy_above_hull_meV_per_atom": 53, "magnetic_order": "antiferromagnetic"}, "notes_on_the_results": {"notes": ["The plasma frequency is 2.77 eV along a, 2.30 along b and 1.31 along c, with a root mean square of 2.21. On their own k-mesh, these sums have 0.26 states per eV and atom at the Fermi level.", "The resistivity times λ is 22.2 × 10⁻¹⁶ Ω m² along a, 32.1 along b and 66.2 along c, with a harmonic mean of 32.8.", "The remaining notes are on the crystal's structure and ground state.", "In its magnetic order, a distortion strains the crystal by up to 2.1% and shifts atoms by up to 0.01 Å, which is averaged out in the structure that is given."]}, "run_times": {"this_property": ["r²SCAN single point with band energies, 6 runs (24 atoms, 288 k-points, spin-polarised): from 60 s (bands at 84 k-points) to 2.3 min (bands at 320 k-points) on 16 vCPUs (AMD EPYC), summing to 11 min.", "BoltzTraP2, band interpolation and Boltzmann transport, 3 runs (24 atoms, 18 bands): from 5 s (84 irreducible k-points) to 6 s (589 irreducible k-points) on 4 vCPUs (Intel Xeon), summing to 17 s.", "Together these used 2.9 vCPU-hours."]}}